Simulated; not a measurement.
{"step": "Ir(cod)(Cp)* + O* → Ir(Cp)* + cyclo[CH(O)CH2CH2CHCHCH2CH2CH]*", "abbreviations": {"cod": "1,5-cyclooctadiene, C8H12", "Cp": "cyclopentadienyl, C5H5"}, "face": "Ir(100)", "about": "Part of a network of reactions for the thermal atomic layer deposition of Ir on itself. The slab was cut from the crystal at rev-vdW-DF2's lattice (a = 3.859 Å), and is 7.7 Å thick, with its lowest 60% of atoms held. In rev-vdW-DF2 its surface energy is 22% above that of the lowest face that was tried, (111). In rev-vdW-DF2's tests of this slab with Cl, CO and an adatom, a finer k-mesh than the energies' moved an energy of adsorption by up to 0.009 eV (0.5%), a wider cell (where the site was the same) by 0.02 eV (0.9%), and more held layers by 0.06 eV (3.3%), where the percentages are of those energies' mean size. This face is as it was cut. A real clean Ir(100) takes on a denser, nearly hexagonal top layer, which many adsorbates undo, and which wasn't calculated.", "method": "Plane-wave PAW DFT in our DFT code. rev-vdW-DF2 made the structures and vibrations, from starts that learned potentials proposed, and r²SCAN+rVV10, optB88-vdW and RPBE are single points on those structures. optB88-vdW is close kin to rev-vdW-DF2, so their agreement shows little, and RPBE has no dispersion, so it binds large fragments too weakly. A star marks what is adsorbed. Each fragment is alone in its cell on a clean face, where a film that grows is crowded and rough. Energies are electronic, with no zero-point energy unless they say so. The slab is Ir125, with its lowest 75 atoms held, in a cell of 1.86 nm² by 27.5 Å, with a dipole correction. Its k-mesh is 2×2 shifted for structures and 3×3 shifted for energies, which are extrapolated from a Gaussian smearing of 0.2 eV. Each energy had a search for lower electronic states. rev-vdW-DF2's also tested for a magnet, and the other methods have spin only where it found one. Wavenumbers are with the slab held still, so by the reduced mass the stretch of a bond to one of its atoms is too low, by up to about half where that atom is much the lighter. Reactants and products are each at their lowest found, and apart, from runs that aren't among those timed here. For a metal complex that any cycle doses, a whole silane, H2, O2, O3 and N2O, that is only among the forms in which it lands from the gas. Atoms count as bonded within 1.22 times the sum of their covalent radii plus 0.1 Å, and hollows of different stacking aren't told apart.", "search": "The learned potential PET-MAD began 64 scans, and refined the lowest. Another learned potential climbed from 32 copies of the lowest tops. DFT tried 1 of the lowest paths, and a lower one may exist. Moves between sites and conformers are taken to be faster than the step. One calculator jumped between all these structures, which is the likely cause of any warning on its trajectory's energy.", "known_errors": ["Against 15 barriers of small molecules on Ru, Rh, Ir and NiAl, derived from measurements (three are those of functionals that match molecular beams, one of them RPBE), the mean absolute error was 0.41 eV (46% of the mean size) in rev-vdW-DF2, 0.50 (55%) in r²SCAN+rVV10, 0.35 (39%) in optB88-vdW and 0.16 (18%) in RPBE. On average rev-vdW-DF2 put the 7 from the gas 0.56 eV (77%) too low, the 5 splittings on the surface 0.29 eV (31%) too low and the 3 recombinations 0.28 eV (22%) too high. In rev-vdW-DF2, 29 differences between them of over 0.2 eV (0.87 on average) were 58% off, and 86% had the right sign. So rev-vdW-DF2 missed our pass mark (0.2 eV and 25%, with differences under 50% off and 85% right in sign). RPBE met it. Trends between faces are barely tested. No measured case had a halogen, a precursor or a large ligand, or was on Mo or a silicide.", "In all 26 whole reactions that were checked against tabulated enthalpies (of metal halides, carbonyls and RuO₄), all four methods put the way from the gaseous precursor to the film too far uphill, by a mean 1.6 to 1.9 eV a molecule (47% to 57% of the mean size). Their spread doesn't show this error, and how it's shared among the steps is unknown.", "A random 162 steps were searched again on PET-MAD alone, about three times as hard and from another seed. In rev-vdW-DF2 its top was over 0.1 eV lower (about 14% of a typical barrier) in 24, and that much higher in 11. Only 10 of the lower ones were converged saddles that lead to the products, and those were at most 0.5 eV lower.", "As a test of the program alone, VASP made r²SCAN+rVV10 single points on the same structures for 1099 steps of smaller fragments without spin. Its barriers differed from our DFT code's by a mean 0.004 eV (0.6% of their mean size), and by at most 0.03."], "outcome": "On the lowest proposed path DFT couldn't converge this step's saddle, so the barrier is only an estimate, which may be too high or too low. The top is no stationary point: DFT relaxed it with its reacting coordinates held where PET-MAD's path was highest, and with springs on any other bond within the adsorbate that was about to part. Its distances from the slab were held too, as a first relaxation slid away from that point or was otherwise unsound. ", "reaction_energy_eV": {"rev-vdW-DF2": -2.79, "r²SCAN+rVV10": -3.22, "optB88-vdW": -2.72, "RPBE": -1.86, "range": "1.36 eV, 51% of their mean size (0.50 eV without RPBE)", "signs": "agree"}, "in_rev-vdW-DF2": {"apart": {"Ir(cod)(Cp)*": "C to 1 Ir (×5)", "O*": "O to 2 Ir", "Ir(Cp)*": "Ir to 4 Ir", "cyclo[CH(O)CH2CH2CHCHCH2CH2CH]*": "O to 2 Ir; C to 1 Ir (×2); C to 2 Ir; H to 1 Ir"}, "at_the_top": {"bonds_to_the_slab_Å": {"O32–Ir(s)": [2.04, 2.09]}, "own_bonds_Å": {"C2–C4": 1.33, "C4–C6": 1.51, "C6–C9": 1.55, "Ir1–C12": 2.24, "C9–C12": 1.51, "Ir1–C14": 2.23, "C12–C14": 1.41, "C14–C16": 1.53, "C2–C19": 1.5, "C16–C19": 1.54, "Ir1–C22": 2.28, "Ir1–C24": 2.22, "C22–C24": 1.42, "Ir1–C26": 2.2, "C24–C26": 1.44, "Ir1–C28": 2.22, "C26–C28": 1.44, "Ir1–C30": 2.3, "C22–C30": 1.43, "C28–C30": 1.43, "Ir1–O32": 2.03}, "bader_charge_e": -0.02, "bader_charges_e": {"Ir1": 0.69, "C2": -0.01, "C4": -0.05, "C6": 0.05, "C9": 0.05, "C12": -0.07, "C14": -0.1, "C16": 0.03, "C19": 0.03, "C22": -0.09, "C24": -0.06, "C26": -0.07, "C28": -0.09, "C30": -0.07, "O32": -0.86}, "work_function_eV": {"clean": 5.81, "with_it": 4.25}, "d_band_centre_of_the_bonded_atoms_when_clean_eV": -2.03, "largest_move_of_a_slab_atom_Å": 0.11, "wavenumbers_cm-1": "35i 14i 21 40 51 54 91 104 118 133 167 184 207 252 260 271 301 310 316 341 361 407 440 483 496 514 527 537 625 661 730 758 783 790 799 807 812 817 821 851 859 885 890 912 953 960 971 980 989 995 1024 1030 1038 1044 1101 1108 1162 1164 1179 1205 1217 1230 1239 1294 1299 1311 1326 1327 1335 1344 1374 1391 1396 1398 1406 1427 1453 1460 1661 2734 2776 2891 2895 2910 2939 2944 2959 2986 3002 3012 3028 3034 3056 3148 3162 3180"}}, "notes": ["Ir(cod)(Cp)* is taken as it lands from the gas, with no full bond from its Ir to the slab. A form with one may be much lower, and may be the one in which it lands on another face.", "Whatever has over nine atoms other than H is in a wider cell than the rest. Each energy is taken against its own cell's clean slab."], "run_times": ["a search for a fragment's poses with the learned potential PET-MAD (156 atoms): 2,049 s on 16 vCPUs (Intel Xeon).", "a search for a step's saddles with the learned potential PET-MAD (157 atoms): 8,392 s on 16 vCPUs (AMD EPYC).", "rev-vdW-DF2 search for a saddle and its ends in our DFT code, with the learned potential PET-MAD choosing the steps (157 atoms): 8,124 s on 16 vCPUs (AMD EPYC).", "rev-vdW-DF2 relaxation of a slab in our DFT code (125 atoms): 186 s on 16 vCPUs (Intel Xeon).", "a run of our DFT code that needed more memory, 2 runs (125 to 157 atoms): 211 to 365 s each on 16 vCPUs (AMD EPYC, Intel Xeon).", "rev-vdW-DF2 single point on a slab in our DFT code, with a search for lower electronic states, 2 runs (125 to 157 atoms): 437 to 1,316 s each on 32 vCPUs (AMD EPYC, Intel Xeon).", "r²SCAN+rVV10 single point on a slab in our DFT code, with a search for lower electronic states, 2 runs (125 to 157 atoms): 524 to 643 s each on 16 vCPUs (AMD EPYC).", "optB88-vdW single point on a slab in our DFT code, with a search for lower electronic states, 2 runs (125 to 157 atoms): 178 to 221 s each on 16 vCPUs (AMD EPYC).", "RPBE single point on a slab in our DFT code, with a search for lower electronic states, 2 runs (125 to 157 atoms): 165 to 374 s each on 16 vCPUs (AMD EPYC, Intel Xeon).", "rev-vdW-DF2 single point on a slab in our DFT code, with a search for lower electronic states (125 atoms): 92 s on 16 vCPUs (AMD EPYC).", "searches for saddles and their ends with a learned potential, and not DFT (157 atoms): 17 s on one shared H100.", "rev-vdW-DF2 relaxation of a held top in our DFT code, with the learned potential PET-MAD choosing the steps (157 atoms): 285 s on 16 vCPUs (Intel Xeon).", "rev-vdW-DF2 force constants of an adsorbate by finite differences in our DFT code, 6 runs (157 atoms): 1,261 to 3,063 s each on 16 vCPUs (AMD EPYC, Intel Xeon)."]}